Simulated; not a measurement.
{"formula": "KAsO2", "space_group": "Pbcm", "property": "lattice thermal conductivity", "of": {"temperature_K": 300}, "method": {"name": "the phonons' Boltzmann equation with three-phonon, four-phonon and isotope scattering, and wave-like tunnelling between branches, on forces from r²SCAN", "program": "The DFT code, phono3py 4.13 and FourPhonon 1.3, with our own scripts for the force constants", "known_error": "In our test of r²SCAN near 300 K on 7 crystals with such strongly damped phonons, it was typically a factor of 1.4 from the measured value, and mostly too low."}, "notes": ["The conductivity is a mean over directions, for the perfect lattice as it is at 0 K, whether or not that survives to this temperature.", "The force constants were fitted to the forces in 86 randomly displaced supercells, with Born charges found by perturbation theory with r²SCAN.", "The strongest bonds set the cubic forces' share, which says little of a loosely held atom.", "The carriers' medians are weighted by the heat that each mode carries, and that of the free path needn't be the product of the other two. These medians follow whichever modes still carry the heat, so more scattering can raise them.", "The carriers' speed along a direction is only its part that way, and the figures that name no direction are of the mean.", "Branches are counted from the lowest at each wavevector.", "The phonons' mesh has 441 wavevectors, and a listed mode's share of the heat is that of all its equivalent wavevectors together. The modes nearest Γ also stand for the longer waves that the mesh misses, so their shares, and those of the lowest frequencies, depend on the mesh. The four-phonon rates are sampled at random, so the lifetime and share of a mode that is scattered mostly that way can be far off.", "Tunnelling between branches is in the conductivity, and is left out of the shares of the heat and of the medians.", "An element's sites are numbered in the order in which the structure lists them.", "Wavevectors q are in the reciprocal axes of the conventional cell.", "The remaining notes are on the crystal's structure and ground state.", "The gap in r²SCAN is typically 20 to 30% too narrow, by our tests."], "caution": "Some of these results are doubtful; see the notes after them.", "structure": {"cell": {"a": 7.189, "b": 7.434, "c": 5.393}, "sites": [["K", "4d", 0.1351, 0.0947, 0.25], ["As", "4d", 0.3535, 0.6245, 0.25], ["O", "4c", 0.765, 0.25, 0], ["O", "4d", 0.2133, 0.4423, 0.25]], "relaxed_in": "r²SCAN", "starting_structure": "a measured one from the Crystallography Open Database"}, "values": {"conductivity_W_per_m_K": 2.5, "conductivity_by_axis_W_per_m_K": {"a": 0.77, "b": 1.5, "c": 5.2}, "isotopically_pure_conductivity_W_per_m_K": 2.5, "conductivity_in_100_nm_grains_W_per_m_K": 2.1, "conductivity_by_axis_within_one_100_nm_grain_W_per_m_K": {"a": 0.55, "b": 1.2, "c": 4.5}, "frequency_below_which_heat_is_carried_in_100_nm_grains_cm-1": {"50%": 63, "90%": 494}, "percent_of_heat_by_the_lowest_three_branches_in_100_nm_grains": 43, "lattice_thermal_diffusivity_mm2_per_s": 1.3, "isochoric_heat_capacity_MJ_per_m3_K": 1.89, "heat_carriers": {"median_free_path_nm": 9.2, "median_speed_km_per_s": 2.3, "median_lifetime_ps": 4.1, "percent_of_heat_capacity_that_carries_half_the_heat": 2.5}, "heat_carriers_along_the_best_direction": {"median_speed_km_per_s": 2.6, "median_lifetime_ps": 3.3, "percent_of_heat_capacity_that_carries_half_the_heat": 2.7}, "heat_carriers_along_the_worst_direction": {"median_speed_km_per_s": 1.4, "median_lifetime_ps": 12, "percent_of_heat_capacity_that_carries_half_the_heat": 0.16}, "frequency_below_which_heat_is_carried_cm-1": {"50%": 58, "90%": 320}, "percent_of_heat_by_frequency_cm-1": {"0 to 100": 72, "100 to 200": 13, "200 to 300": 4, "300 to 400": 2, "400 to 500": 1, "500 to 600": 5, "over 600": 3}, "percent_of_heat_by_branch": {"1": 19, "2": 16, "3": 15, "4": 9, "5": 6, "6": 3, "7 to 48": 32}, "modes_that_carry_the_most_heat": [{"branch": 3, "at": "q = (1/7, 1/7, 1/9)", "equivalent_wavevectors": 8, "frequency_cm-1": 47, "speed_km_per_s": 4.5, "lifetime_ps": 8.5, "percent_of_heat": 3.0}, {"branch": 1, "at": "q = (0, 0, 1/9)", "equivalent_wavevectors": 2, "frequency_cm-1": 11, "speed_km_per_s": 1.6, "lifetime_ps": 160, "percent_of_heat": 2.6}, {"branch": 2, "at": "q = (1/7, 0, 0)", "equivalent_wavevectors": 2, "frequency_cm-1": 10, "speed_km_per_s": 1.5, "lifetime_ps": 160, "percent_of_heat": 2.0}, {"branch": 3, "at": "q = (0, 1/7, 1/9)", "equivalent_wavevectors": 4, "frequency_cm-1": 46, "speed_km_per_s": 4.7, "lifetime_ps": 9.1, "percent_of_heat": 1.9}, {"branch": 3, "at": "q = (1/7, 0, 1/9)", "equivalent_wavevectors": 4, "frequency_cm-1": 39, "speed_km_per_s": 4.9, "lifetime_ps": 8.1, "percent_of_heat": 1.9}, {"branch": 4, "at": "q = (2/7, 1/7, 1/9)", "equivalent_wavevectors": 8, "frequency_cm-1": 50, "speed_km_per_s": 4.0, "lifetime_ps": 7.5, "percent_of_heat": 1.8}, {"branch": 2, "at": "q = (0, 0, 1/9)", "equivalent_wavevectors": 2, "frequency_cm-1": 20, "speed_km_per_s": 2.9, "lifetime_ps": 31, "percent_of_heat": 1.6}, {"branch": 2, "at": "q = (1/7, 1/7, 0)", "equivalent_wavevectors": 4, "frequency_cm-1": 21, "speed_km_per_s": 2.4, "lifetime_ps": 27, "percent_of_heat": 1.5}], "heat_capacity_weighted_anharmonic_linewidth_percent_of_frequency": 4.7, "cubic_forces_at_classical_thermal_displacements_percent_of_harmonic": 18, "four_phonon_percent_of_heat_carrying_phonons_scattering": 22, "tunnelling_percent_of_conductivity": 12}, "ground_state": {"method": "r²SCAN", "program": "dft", "energy_above_hull_meV_per_atom": 0, "magnetic_order": "none"}, "notes_on_the_results": {"notes": ["The conductivity would be 30% higher without four-phonon scattering, and 2% lower in the relaxation-time approximation.", "Our own correction for the longest sound waves, which phono3py's mesh samples poorly, gives 9% of the conductivity.", "The grains' walls are taken to scatter every phonon. The conductivity in grains includes 0.30 W/(m K) of tunnelling, which was calculated again with the walls' scattering added to the modes' widths. The values by axis within one grain include tunnelling.", "Tunnelling isn't calculated again for the mean values without four-phonon scattering and with one isotope of each element, but is held at 0.30 W/(m K).", "By the fitted force constants, the lowest optical mode at Γ is 42 cm⁻¹, moving the atoms mostly along b, with 54% of its kinetic energy on As, 26% on K and 20% on O (10% on O1); and the lowest mode of the waves that double the cell, at q = (1/2, 0, 0), is 21 cm⁻¹, moving the atoms mostly along b, with 54% of its kinetic energy on As, 26% on K and 20% on O (10% on O2). Under 40 cm⁻¹ the fit can be off by tens of cm⁻¹, and can hide a weak instability. A mode can be low because its atoms are heavy, so these shares needn't show which atom is held most loosely.", "At 300 K its phonons are strongly damped. Heat then also shifts their frequencies, which is left out, and can change the value by a third or more.", "A separate calculation of its harmonic spectrum, by frozen waves, found no imaginary mode at its own wavevectors."]}, "run_times": {"this_property": ["Drawing of randomly displaced supercells: 2 s on 4 vCPUs (AMD EPYC).", "r²SCAN single point, 40 runs: from 16 s (48 atoms, 4 k-points) to 42 s (80 atoms, 2 k-points) on 4 vCPUs (AMD EPYC), summing to 17 min.", "r²SCAN single point, 50 runs: from 9 s (64 atoms, 4 k-points) to 26 s (80 atoms, 6 k-points) on 16 vCPUs (AMD EPYC), summing to 12 min.", "r²SCAN DFPT permittivity and Born charges with their ground state (16 atoms, 54 k-points, further k-points of its own for the field's response): 13 s on 16 vCPUs (AMD EPYC).", "phono3py and FourPhonon, phonon Boltzmann transport with three-phonon scattering and randomly sampled four-phonon processes, after a fit of force constants to given forces (16 atoms, 441 three-phonon q-points): 3.8 min on 16 vCPUs (AMD EPYC).", "Together these used 5.3 vCPU-hours."]}}